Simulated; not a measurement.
{"series": "A free film of polar orthorhombic (Pca2₁) Hf0.5Zr0.5O2 with (111) faces, 5 layers of cations thick, in a 1×2 cell, at its crystal's own lattice, with n × (F⁻ added on the polarisation's positive face and O replaced by F on its negative one) in the cell", "what_changes": "the number n", "about": "These values are gathered from the members' own records, and the series may have further members that aren't given here. A pair of members is compared in the methods that have both. The methods disagree on it if two put it in opposite orders, each by more than any stated margin, and it's otherwise too close to tell if one is within that margin. Signs are counted likewise. A percentage is null where the mean size is within the margin. Agreement between methods doesn't show that they're right.", "quantities": [{"quantity": "the film's energy over the compound's usual crystal, against free HF and H2O at 0 K, in meV per cation", "methods_and_checks": ["Single points, in VASP unless another code is named, on r²SCAN+rVV10 structures that the learned potential PET-MAD searched, at 0 K with static nuclei. One-shot HSE06 is HSE06's energy and levels on r²SCAN+rVV10's orbitals, without self-consistency. It hasn't been checked against measurements. A search with twice the effort, from another seed, found a lower form, by over 0.02 J/m², in 3 of 34 films with an ending or moved ions that keep their phase. The largest gain was 0.09 J/m², or 8% of their mean surface energy. The records give the forms so found, but a film with no such start may have missed as much."], "members": [{"member": "n = 1", "note": "Its faces have over 11 μC/cm² of uncancelled charge.", "r²SCAN+rVV10": 414.1, "r²SCAN": 362.1, "PBEsol": 351.2, "LDA": 400.4, "one-shot HSE06": 344.8}, {"member": "n = 3", "note": "Its faces have over 11 μC/cm² of uncancelled charge.", "r²SCAN+rVV10": 281.0, "r²SCAN": 239.1, "PBEsol": 237.9, "LDA": 267.5, "one-shot HSE06": 243.9}], "agreement": {"margin": 3.0, "all methods": {"on_each_member's_sign": {"agree": 2, "disagree": 0}, "on_each_pair's_order": {"agree": 1, "disagree": 0}}, "r²SCAN against r²SCAN+rVV10": {"on_each_member's_sign": {"agree": 2, "disagree": 0}, "on_each_pair's_order": {"agree": 1, "disagree": 0}, "mean_difference": -47.0, "mean_absolute_difference_as_percent_of_the_mean_size": 13.5, "mean_absolute_difference_in_changes_between_members_as_percent_of_their_mean_size": 7.6}, "PBEsol against r²SCAN+rVV10": {"on_each_member's_sign": {"agree": 2, "disagree": 0}, "on_each_pair's_order": {"agree": 1, "disagree": 0}, "mean_difference": -53.0, "mean_absolute_difference_as_percent_of_the_mean_size": 15.2, "mean_absolute_difference_in_changes_between_members_as_percent_of_their_mean_size": 14.9}, "LDA against r²SCAN+rVV10": {"on_each_member's_sign": {"agree": 2, "disagree": 0}, "on_each_pair's_order": {"agree": 1, "disagree": 0}, "mean_difference": -13.6, "mean_absolute_difference_as_percent_of_the_mean_size": 3.9, "mean_absolute_difference_in_changes_between_members_as_percent_of_their_mean_size": 0.2}, "one-shot HSE06 against r²SCAN+rVV10": {"on_each_member's_sign": {"agree": 2, "disagree": 0}, "on_each_pair's_order": {"agree": 1, "disagree": 0}, "mean_difference": -53.2, "mean_absolute_difference_as_percent_of_the_mean_size": 15.3, "mean_absolute_difference_in_changes_between_members_as_percent_of_their_mean_size": 24.2}}}, {"quantity": "the film's gap, in eV", "methods_and_checks": ["Single points, in VASP unless another code is named, on r²SCAN+rVV10 structures that the learned potential PET-MAD searched, at 0 K with static nuclei. One-shot HSE06 is HSE06's energy and levels on r²SCAN+rVV10's orbitals, without self-consistency. The crystals' ionisation energies in HSE06, one-shot or self-consistent, against 9 from photoemission on oxides and GaN: 7% off on average (our mark is 10%), and 3 are too large in size; the changes between them are 71% off (mark 50%), and 24 of 27 go the right way. This missed our marks. A search with twice the effort, from another seed, found a lower form, by over 0.02 J/m², in 3 of 34 films with an ending or moved ions that keep their phase. The largest gain was 0.09 J/m², or 8% of their mean surface energy. The records give the forms so found, but a film with no such start may have missed as much. One-shot gaps are wider than self-consistent ones by 10% in TiO2, 32% in CeO2, and within 5% of them in our other compounds that had both."], "members": [{"member": "n = 1", "note": "Its faces have over 11 μC/cm² of uncancelled charge.", "r²SCAN+rVV10": 3.59, "one-shot HSE06": 4.81}, {"member": "n = 3", "note": "Its faces have over 11 μC/cm² of uncancelled charge.", "r²SCAN+rVV10": 4.01, "one-shot HSE06": 5.21}], "agreement": {"margin": 0.05, "one-shot HSE06 against r²SCAN+rVV10": {"on_each_member's_sign": {"agree": 2, "disagree": 0}, "on_each_pair's_order": {"agree": 1, "disagree": 0}, "mean_difference": 1.21, "mean_absolute_difference_as_percent_of_the_mean_size": 31.8, "mean_absolute_difference_in_changes_between_members_as_percent_of_their_mean_size": 4.8}}}, {"quantity": "the energy of the change from the bare film, against free HF and H2O at 0 K, in eV for each pair of charges", "methods_and_checks": ["Single points, in VASP unless another code is named, on r²SCAN+rVV10 structures that the learned potential PET-MAD searched, at 0 K with static nuclei. One-shot HSE06 is HSE06's energy and levels on r²SCAN+rVV10's orbitals, without self-consistency. It hasn't been checked against measurements. A search with twice the effort, from another seed, found a lower form, by over 0.02 J/m², in 3 of 34 films with an ending or moved ions that keep their phase. The largest gain was 0.09 J/m², or 8% of their mean surface energy. The records give the forms so found, but a film with no such start may have missed as much."], "members": [{"member": "n = 1", "note": "Its faces have over 11 μC/cm² of uncancelled charge.", "r²SCAN+rVV10": -3.823, "r²SCAN": -3.72, "PBEsol": -3.46, "LDA": -3.737, "one-shot HSE06": -3.529}, {"member": "n = 3", "note": "Its faces have over 11 μC/cm² of uncancelled charge.", "r²SCAN+rVV10": -3.048, "r²SCAN": -2.88, "PBEsol": -2.664, "LDA": -3.018, "one-shot HSE06": -2.522}], "agreement": {"margin": 0.03, "all methods": {"on_each_member's_sign": {"agree": 2, "disagree": 0}, "on_each_pair's_order": {"agree": 1, "disagree": 0}}, "r²SCAN against r²SCAN+rVV10": {"on_each_member's_sign": {"agree": 2, "disagree": 0}, "on_each_pair's_order": {"agree": 1, "disagree": 0}, "mean_difference": 0.135, "mean_absolute_difference_as_percent_of_the_mean_size": 3.9, "mean_absolute_difference_in_changes_between_members_as_percent_of_their_mean_size": 8.4}, "PBEsol against r²SCAN+rVV10": {"on_each_member's_sign": {"agree": 2, "disagree": 0}, "on_each_pair's_order": {"agree": 1, "disagree": 0}, "mean_difference": 0.373, "mean_absolute_difference_as_percent_of_the_mean_size": 10.9, "mean_absolute_difference_in_changes_between_members_as_percent_of_their_mean_size": 2.7}, "LDA against r²SCAN+rVV10": {"on_each_member's_sign": {"agree": 2, "disagree": 0}, "on_each_pair's_order": {"agree": 1, "disagree": 0}, "mean_difference": 0.058, "mean_absolute_difference_as_percent_of_the_mean_size": 1.7, "mean_absolute_difference_in_changes_between_members_as_percent_of_their_mean_size": 7.2}, "one-shot HSE06 against r²SCAN+rVV10": {"on_each_member's_sign": {"agree": 2, "disagree": 0}, "on_each_pair's_order": {"agree": 1, "disagree": 0}, "mean_difference": 0.41, "mean_absolute_difference_as_percent_of_the_mean_size": 11.9, "mean_absolute_difference_in_changes_between_members_as_percent_of_their_mean_size": 29.9}}}, {"quantity": "the vacuum's level beside the polarisation's negative face, over that beside its positive one, in eV", "methods_and_checks": ["Single points, in VASP unless another code is named, on r²SCAN+rVV10 structures that the learned potential PET-MAD searched, at 0 K with static nuclei. One-shot HSE06 is HSE06's energy and levels on r²SCAN+rVV10's orbitals, without self-consistency. It hasn't been checked against measurements. A search with twice the effort, from another seed, found a lower form, by over 0.02 J/m², in 3 of 34 films with an ending or moved ions that keep their phase. The largest gain was 0.09 J/m², or 8% of their mean surface energy. The records give the forms so found, but a film with no such start may have missed as much."], "members": [{"member": "n = 1", "note": "Its faces have over 11 μC/cm² of uncancelled charge.", "r²SCAN+rVV10": 0.58, "r²SCAN": 0.57, "PBEsol": 0.53, "LDA": 0.54}, {"member": "n = 3", "note": "Its faces have over 11 μC/cm² of uncancelled charge.", "r²SCAN+rVV10": -0.6, "r²SCAN": -0.6, "PBEsol": -0.53, "LDA": -0.52}], "agreement": {"margin": 0.05, "all methods": {"on_each_member's_sign": {"agree": 2, "disagree": 0}, "on_each_pair's_order": {"agree": 1, "disagree": 0}}, "r²SCAN against r²SCAN+rVV10": {"on_each_member's_sign": {"agree": 2, "disagree": 0}, "on_each_pair's_order": {"agree": 1, "disagree": 0}, "mean_difference": -0.005, "mean_absolute_difference_as_percent_of_the_mean_size": 0.8, "mean_absolute_difference_in_changes_between_members_as_percent_of_their_mean_size": 0.8}, "PBEsol against r²SCAN+rVV10": {"on_each_member's_sign": {"agree": 2, "disagree": 0}, "on_each_pair's_order": {"agree": 1, "disagree": 0}, "mean_difference": 0.01, "mean_absolute_difference_as_percent_of_the_mean_size": 10.2, "mean_absolute_difference_in_changes_between_members_as_percent_of_their_mean_size": 10.2}, "LDA against r²SCAN+rVV10": {"on_each_member's_sign": {"agree": 2, "disagree": 0}, "on_each_pair's_order": {"agree": 1, "disagree": 0}, "mean_difference": 0.02, "mean_absolute_difference_as_percent_of_the_mean_size": 10.2, "mean_absolute_difference_in_changes_between_members_as_percent_of_their_mean_size": 10.2}}}, {"quantity": "the polar shift in the film's middle, as a percentage of the crystal's", "methods_and_checks": ["Single points, in VASP unless another code is named, on r²SCAN+rVV10 structures that the learned potential PET-MAD searched, at 0 K with static nuclei. One-shot HSE06 is HSE06's energy and levels on r²SCAN+rVV10's orbitals, without self-consistency. It hasn't been checked against measurements. A search with twice the effort, from another seed, found a lower form, by over 0.02 J/m², in 3 of 34 films with an ending or moved ions that keep their phase. The largest gain was 0.09 J/m², or 8% of their mean surface energy. The records give the forms so found, but a film with no such start may have missed as much."], "members": [{"member": "n = 1", "note": "Its faces have over 11 μC/cm² of uncancelled charge.", "r²SCAN+rVV10": 90.0}, {"member": "n = 3", "note": "Its faces have over 11 μC/cm² of uncancelled charge.", "r²SCAN+rVV10": 128.0}]}]}